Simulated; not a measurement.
{"material": "amorphous SiO₂/largely crystalline HfO₂ with an oxide layer of 50% Sm and 50% Ti", "family": "dipole layers between amorphous silica and largely crystalline hafnia", "design": {"dopant": "Ti", "codopant": "Sm", "share": 50}, "added_cations_1e14_per_cm2": {"Sm": 3.63, "Ti": 3.63}, "method": "Learned potentials made this structure. NEP89 quenched the two films, and PET-MAD relaxed them, and then, with every mass set to 25 u, melted the middle of the stack at 5000 K, held it at 3200 K for 4.5 ps, cooled it to 1400 K in 9 ps and then to 100 K, and relaxed it. r²SCAN in our DFT code at 500 eV (PAW, Γ point, dipole correction) then relaxed it for up to 12 steps, towards 0.12 eV/Å. Atoms tagged 0 stayed where the potentials put them, and those tagged 2 moved as one body. The undoped stacks' and crystalline oxides' values were calculated beforehand in our DFT code, with the same PAW files. A threshold shift is the vacuum step of a blank, which is the same stack with a layer of HfO₂, less this stack's. The learned potential is poor for open 4f shells, so it melted Y in place of Sm, and only the DFT relaxation tells the two apart. There Sm is trivalent, with its 4f electrons held in the core, so their levels are left out of the gap.", "check_against_measurements": "This method missed its check: for six elements, differences between mean shifts were 0.32 V off, where 0.25 was allowed and predicting no change gives 0.44. That supports a large change's direction, and not its size. The other quantities are unchecked. No measured shift was compared for Sm. Measured with Ti alone, in other stacks: about +0.25 V for 1 nm of its oxide (Maeng et al., Applied Physics Letters 96, 082905, 2010).", "limits": "There is no silicon channel, gate metal or fixed charge, and the layer was put at the interface by hand. The potentials have no explicit long-range electrostatics. PET-MAD's energies favour large dipoles more than r²SCAN's do, so it probably exaggerates differences between layers. The slab's free faces can set its gap. The melt's height is fixed by an assumed volume for each oxide, which the added thickness mostly repeats.", "note": "This is one small glass. Its step scatters from glass to glass by 0.6 to 1.2 V, depending on the layer, so only the mean of many is a prediction. A state's shares are as our DFT code divides it among the atoms, and another division would give other shares.", "caution": "Some of these results are doubtful; see the notes after them.", "zero_of_the_shifts": "The blank only adds HfO₂ to HfO₂, which should shift nothing, yet its vacuum step lies 0.26 ± 0.05 V from that of the stack with no layer, for an unknown cause. So the zero of these shifts is unsure by about that much, and those from the blank were mostly more negative than the measured ones. This layer's mean shift is negative from the blank and positive from the stack with no layer, so the calculation doesn't show which way it moves a threshold.", "threshold_shift_of_all_cells_V": {"mean": -0.202, "standard_error": 0.065, "cells": 126, "mean_from_the_stack_with_no_layer": 0.062}, "r2SCAN": {"vacuum_step_hafnia_less_silica_eV": -1.135, "slab_gap_eV": 3.289, "highest_filled_state_shares": {"O": 0.94, "Si": 0.0, "Hf": 0.06, "Sm": 0.0, "Ti": 0.0}, "lowest_empty_state_shares": {"O": 0.19, "Si": 0.0, "Hf": 0.03, "Sm": 0.01, "Ti": 0.76}, "threshold_shift_V": -0.868, "largest_force_left_eV_per_angstrom": 0.102, "dopants": {"Sm": {"effective_coordination_number": 6.17, "oxygen_bond_angstrom": 2.366, "share_of_its_oxygens_on_Si": 0.43, "share_of_its_oxygens_on_Hf": 0.35}, "Ti": {"effective_coordination_number": 4.6, "oxygen_bond_angstrom": 1.906, "share_of_its_oxygens_on_Si": 0.17, "share_of_its_oxygens_on_Hf": 0.5}}, "Si_O_Si_bridges": 40, "oxygens_on_one_Si": 16, "O_O_bonds": 0}, "structure_from_the_learned_potentials": {"cell_angstrom": [10.5, 10.5, 30.0], "elements": "O O Si O Si Si Si O O O O Si O O O O O O O Si O Si O Si O Si Si O O Si O Si O O O O O Si O O Si O Si Si O O Si O O O O Si Si O O O Si O Si O O O O O O O O Si O Si Si O Hf O O Hf O Hf O O Hf O Hf O O O O O Hf Hf O O Hf O O O O Hf O O Hf O O O O O O O Hf Hf O O O O Hf O Hf O Hf Hf O O Hf Hf Hf O O Hf O O Hf O Hf O O O O Hf O Hf O O O O O Sm O Ti O O O Ti Sm O O O Sm O Ti Ti O O Sm O O O", "tags": "0111000110110110100101010110110110111100010001011111101100011000100111012211111112222121122112112121121111221221212222211222112122222111221121211111111111111111111111", "positions_angstrom": [[1.367, 3.552, 9.339], [10.358, 3.332, 14.762], [6.762, 5.037, 9.864], [4.746, 4.782, 12.924], [2.68, 0.043, 7.544], [1.785, 3.06, 7.842], [7.221, 2.867, 6.227], [6.078, 3.695, 14.844], [9.166, 10.045, 11.245], [1.906, 1.447, 7.775], [6.547, 0.115, 11.702], [4.266, 8.468, 12.562], [5.672, 4.278, 8.93], [2.223, 10.288, 14.819], [5.562, 7.479, 12.832], [3.459, 10.0, 8.89], [5.155, 3.39, 17.212], [0.466, 3.497, 6.917], [2.461, 7.602, 8.869], [4.93, 10.365, 19.743], [6.526, 1.433, 5.826], [1.022, 10.073, 13.796], [8.234, 2.994, 7.58], [7.741, 0.068, 10.639], [9.153, 5.465, 6.85], [5.859, 5.892, 12.454], [8.418, 2.932, 11.132], [6.089, 9.77, 7.06], [8.041, 1.62, 10.309], [5.704, 0.625, 13.014], [8.081, 5.749, 9.168], [0.244, 10.218, 10.889], [0.986, 2.963, 12.209], [5.876, 3.805, 6.44], [7.583, 5.05, 16.682], [1.201, 9.886, 12.176], [5.95, 6.044, 10.83], [10.434, 2.52, 13.387], [10.291, 7.312, 8.163], [7.688, 7.738, 7.638], [4.943, 3.433, 7.751], [9.711, 3.586, 10.453], [8.811, 6.591, 7.97], [9.366, 3.856, 6.697], [3.839, 0.305, 6.396], [3.843, 8.447, 11.009], [5.399, 0.698, 6.792], [3.539, 2.951, 14.745], [9.178, 6.578, 14.721], [7.248, 5.705, 13.276], [3.122, 7.757, 13.42], [10.416, 7.495, 15.245], [10.448, 9.398, 17.458], [5.242, 8.067, 8.85], [7.23, 3.969, 11.0], [10.499, 0.923, 13.797], [3.756, 8.474, 9.421], [8.5, 3.417, 5.308], [6.584, 8.789, 8.227], [4.558, 9.964, 13.091], [0.012, 8.899, 14.328], [1.533, 9.385, 7.247], [3.312, 3.668, 7.54], [7.314, 9.8, 9.276], [8.87, 2.721, 12.736], [0.505, 9.265, 9.64], [5.182, 1.82, 7.983], [0.628, 2.833, 10.589], [5.001, 6.888, 20.567], [4.8, 3.372, 13.829], [1.046, 8.33, 8.426], [0.55, 1.234, 10.382], [8.4, 9.646, 23.158], [4.902, 0.581, 24.685], [3.018, 6.54, 19.052], [3.291, 7.041, 15.242], [8.358, 9.422, 21.007], [3.1, 3.501, 16.693], [8.391, 4.149, 20.988], [5.755, 6.792, 15.393], [10.177, 2.711, 20.548], [10.147, 5.514, 22.876], [1.395, 4.394, 23.162], [3.15, 0.258, 22.873], [3.148, 5.505, 22.867], [10.027, 8.029, 16.712], [10.15, 0.263, 22.865], [1.377, 4.178, 20.911], [3.042, 10.39, 16.705], [6.65, 6.981, 24.258], [1.398, 0.58, 24.686], [4.885, 9.41, 21.084], [3.076, 2.718, 20.604], [1.395, 3.022, 24.636], [3.764, 5.241, 15.873], [2.144, 1.724, 16.998], [4.895, 3.023, 24.64], [8.419, 5.555, 19.292], [3.147, 2.979, 22.68], [3.896, 8.54, 16.345], [6.681, 2.987, 20.499], [8.397, 5.833, 24.692], [7.487, 8.704, 15.854], [10.212, 6.568, 19.01], [8.457, 6.815, 20.923], [1.414, 9.29, 20.987], [10.148, 8.236, 22.679], [6.649, 8.235, 22.675], [6.808, 8.014, 20.57], [10.149, 6.984, 24.264], [4.899, 5.832, 24.681], [6.577, 0.73, 14.34], [10.15, 2.987, 22.678], [8.312, 1.63, 20.925], [3.15, 6.978, 24.255], [3.149, 8.231, 22.671], [10.15, 1.73, 24.26], [6.651, 0.262, 22.868], [6.65, 1.728, 24.263], [1.336, 5.322, 19.165], [7.026, 1.844, 18.673], [8.4, 0.58, 24.686], [1.399, 9.645, 23.157], [3.149, 1.728, 24.264], [10.246, 8.008, 20.56], [4.858, 4.022, 21.041], [8.398, 8.275, 24.632], [2.991, 8.064, 20.5], [4.898, 8.273, 24.629], [8.401, 3.022, 24.634], [4.898, 4.39, 23.161], [6.65, 5.51, 22.87], [8.399, 4.397, 23.164], [5.231, 6.146, 17.853], [5.115, 0.618, 16.885], [9.92, 1.457, 18.955], [1.401, 8.274, 24.63], [4.9, 9.644, 23.157], [1.362, 4.336, 17.285], [8.358, 0.342, 19.438], [1.401, 5.832, 24.687], [1.459, 1.693, 20.593], [6.644, 2.983, 22.683], [1.389, 6.83, 20.819], [9.738, 9.291, 18.939], [10.388, 2.464, 17.076], [5.104, 2.136, 12.782], [5.795, 5.171, 16.362], [7.94, 8.782, 13.366], [3.269, 3.985, 19.005], [6.55, 4.616, 19.336], [4.681, 5.434, 19.436], [5.938, 8.27, 17.225], [6.409, 9.784, 19.186], [9.938, 4.024, 18.963], [4.776, 1.433, 20.179], [8.267, 4.271, 14.744], [9.826, 0.172, 16.664], [7.439, 7.501, 14.341], [6.332, 2.006, 16.88], [1.533, 9.48, 17.595], [1.345, 6.792, 15.318], [8.454, 10.406, 14.869], [7.307, 7.282, 18.773], [8.082, 2.195, 16.146], [3.757, 9.642, 18.902]]}, "structure_after_r2SCAN": {"cell_angstrom": [10.5, 10.5, 30.0], "elements": "O O Si O Si Si Si O O O O Si O O O O O O O Si O Si O Si O Si Si O O Si O Si O O O O O Si O O Si O Si Si O O Si O O O O Si Si O O O Si O Si O O O O O O O O Si O Si Si O Hf O O Hf O Hf O O Hf O Hf O O O O O Hf Hf O O Hf O O O O Hf O O Hf O O O O O O O Hf Hf O O O O Hf O Hf O Hf Hf O O Hf Hf Hf O O Hf O O Hf O Hf O O O O Hf O Hf O O O O O Sm O Ti O O O Ti Sm O O O Sm O Ti Ti O O Sm O O O", "tags": "0111000110110110100101010110110110111100010001011111101100011000100111012211111112222121122112112121121111221221212222211222112122222111221121211111111111111111111111", "positions_angstrom": [[1.367, 3.552, 9.339], [10.207, 3.374, 14.671], [6.733, 5.078, 9.856], [4.498, 4.895, 12.792], [2.68, 0.043, 7.544], [1.785, 3.06, 7.842], [7.221, 2.867, 6.227], [5.827, 3.848, 14.711], [9.098, 10.116, 11.235], [1.906, 1.447, 7.775], [6.469, 0.258, 11.682], [4.072, 8.561, 12.538], [5.672, 4.278, 8.93], [2.054, 10.33, 14.802], [5.347, 7.551, 12.8], [3.459, 10.0, 8.89], [4.924, 3.363, 17.081], [0.466, 3.497, 6.917], [2.461, 7.602, 8.869], [4.65, 10.389, 19.698], [6.526, 1.433, 5.826], [0.89, 10.101, 13.75], [8.234, 2.994, 7.58], [7.669, 0.128, 10.619], [9.153, 5.465, 6.85], [5.652, 5.98, 12.371], [8.356, 2.949, 11.038], [6.089, 9.77, 7.06], [7.958, 1.658, 10.195], [5.493, 0.76, 12.912], [8.081, 5.749, 9.168], [0.179, 10.242, 10.854], [0.9, 3.0, 12.163], [5.876, 3.805, 6.44], [7.346, 5.097, 16.665], [1.125, 9.918, 12.144], [5.868, 6.102, 10.761], [10.331, 2.548, 13.315], [10.291, 7.312, 8.163], [7.688, 7.738, 7.638], [4.943, 3.433, 7.751], [9.655, 3.6, 10.368], [8.811, 6.591, 7.97], [9.366, 3.856, 6.697], [3.839, 0.305, 6.396], [3.731, 8.441, 10.988], [5.399, 0.698, 6.792], [3.304, 3.04, 14.619], [8.944, 6.67, 14.623], [7.035, 5.794, 13.183], [2.899, 7.9, 13.384], [10.196, 7.555, 15.154], [10.167, 9.428, 17.406], [5.242, 8.067, 8.85], [7.191, 4.02, 11.001], [10.401, 0.964, 13.737], [3.756, 8.474, 9.421], [8.5, 3.417, 5.308], [6.584, 8.789, 8.227], [4.358, 10.088, 12.94], [-0.164, 8.948, 14.243], [1.533, 9.385, 7.247], [3.312, 3.668, 7.54], [7.314, 9.8, 9.276], [8.781, 2.677, 12.631], [0.505, 9.265, 9.64], [5.182, 1.82, 7.983], [0.568, 2.845, 10.548], [4.731, 6.923, 20.504], [4.564, 3.481, 13.711], [1.046, 8.33, 8.426], [0.476, 1.252, 10.332], [8.113, 9.659, 23.1], [4.615, 0.594, 24.627], [2.746, 6.559, 19.021], [3.034, 7.048, 15.155], [8.096, 9.431, 20.962], [2.872, 3.543, 16.607], [8.116, 4.172, 20.918], [5.527, 6.829, 15.32], [9.911, 2.73, 20.496], [9.86, 5.526, 22.818], [1.108, 4.407, 23.104], [2.863, 0.271, 22.815], [2.861, 5.518, 22.809], [9.81, 8.059, 16.629], [9.863, 0.276, 22.807], [1.116, 4.2, 20.846], [2.795, 10.396, 16.714], [6.362, 6.994, 24.2], [1.11, 0.593, 24.628], [4.565, 9.439, 21.029], [2.807, 2.761, 20.536], [1.108, 3.035, 24.578], [3.544, 5.277, 15.812], [1.964, 1.757, 16.945], [4.607, 3.036, 24.582], [8.135, 5.577, 19.225], [2.86, 2.992, 22.622], [3.563, 8.523, 16.288], [6.406, 3.012, 20.442], [8.11, 5.846, 24.634], [7.266, 8.777, 15.719], [9.928, 6.59, 18.954], [8.163, 6.825, 20.872], [1.125, 9.308, 20.916], [9.861, 8.249, 22.621], [6.361, 8.248, 22.617], [6.534, 8.027, 20.524], [9.862, 6.996, 24.206], [4.612, 5.845, 24.623], [6.248, 0.854, 14.31], [9.863, 3.0, 22.62], [8.028, 1.652, 20.899], [2.863, 6.991, 24.197], [2.862, 8.244, 22.613], [9.863, 1.743, 24.202], [6.363, 0.275, 22.81], [6.363, 1.741, 24.205], [1.054, 5.355, 19.103], [6.769, 1.866, 18.63], [8.113, 0.593, 24.628], [1.112, 9.658, 23.099], [2.862, 1.741, 24.206], [9.949, 8.026, 20.502], [4.58, 4.062, 20.985], [8.111, 8.288, 24.574], [2.696, 8.085, 20.452], [4.611, 8.286, 24.571], [8.114, 3.035, 24.576], [4.611, 4.403, 23.103], [6.363, 5.522, 22.812], [8.112, 4.41, 23.106], [4.955, 6.154, 17.783], [4.919, 0.526, 16.86], [9.65, 1.458, 18.944], [1.114, 8.286, 24.572], [4.613, 9.657, 23.099], [1.15, 4.397, 17.22], [8.084, 0.367, 19.42], [1.114, 5.845, 24.629], [1.204, 1.726, 20.502], [6.357, 2.996, 22.625], [1.094, 6.848, 20.759], [9.433, 9.296, 18.87], [10.15, 2.507, 17.023], [4.894, 2.262, 12.643], [5.564, 5.219, 16.287], [7.708, 8.824, 13.221], [3.04, 4.002, 18.917], [6.272, 4.619, 19.266], [4.408, 5.464, 19.374], [5.67, 8.385, 17.165], [6.142, 9.825, 19.185], [9.691, 4.043, 18.905], [4.496, 1.458, 20.117], [8.08, 4.358, 14.656], [9.538, 0.193, 16.618], [7.207, 7.579, 14.245], [6.092, 1.974, 16.841], [1.248, 9.538, 17.582], [1.096, 6.791, 15.202], [8.241, 10.534, 14.695], [7.033, 7.307, 18.73], [7.8, 2.229, 16.072], [3.506, 9.667, 18.817]]}, "notes_on_the_results": {"known_limit": "Where our DFT code holds a lanthanide's 4f shell in the core, it uses pslibrary's PAW files with an added f projector. That projector was set by agreement with VASP, so a repeat in VASP isn't wholly independent. "}, "run_times": ["melt and quench of 2 cells with the learned potential PET-MAD, 64 runs (166 atoms): 2,433 to 7,972 s each on 4 vCPUs (AMD EPYC, Intel Xeon).", "r²SCAN relaxation in our DFT code, 128 runs (166 atoms): 126 to 1,040 s each on 16 vCPUs (AMD EPYC, Intel Xeon).", "HSE06 single point in our DFT code, 4 runs (166 atoms): 474 to 921 s each on 16 vCPUs (AMD EPYC)."]}